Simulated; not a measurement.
{"formula": "Rb2MnBr4", "space_group": "I4/mmm", "property": "magnetocrystalline anisotropy and orbital moments", "method": {"name": "r²SCAN with spin–orbit coupling, in the projected form, by second variation", "program": "dft", "known_error": "On insulators with first-row d³ or high-spin d⁵ ions in our tests, it missed the measured anisotropy by up to 0.35 meV per magnetic atom. On eight of those in the DFT code, second variation missed by up to 0.13 meV, which was half of that crystal's measured value, and gave the wrong sign for one with a tiny anisotropy. r²SCAN has no unique form for spins that can tilt. On 60 random magnets with small cells, in the DFT code but with older PAW data and coarser k-meshes, the spin–orbit part in its multicollinear form, which we trust less, differed from the projected form's by a median of 21%, and had the other sign for 6. In the projected form, second variation came within 10% of self-consistent runs for 56 of the 58 of those that had both."}, "notes": ["In the calculated order, spins are opposed in all of the Mn–Mn pairs at 5.31 Å and in none at 7.51 Å. The real crystal's pattern can be another.", "Spin–orbit coupling is added to the collinear state by second variation. In r²SCAN the spin moments within atomic spheres are Mn ±4.45 μB. This calculation leaves out the U, so its moments and gap differ from the ground state's. Without spin–orbit coupling, and on a rough k-mesh, the gap is about 3.5 eV.", "The anisotropy is for 0 K, and includes the dipolar energy. We haven't tested the orbital moments against measurements.", "The remaining notes are on the crystal's structure and ground state.", "In our tests on five chlorides and bromides, the gap in r²SCAN with a U was up to 1.5 eV too narrow.", "r²SCAN+U+rVV10 can choose the wrong magnetic order, or give one to a crystal that really has none."], "structure": {"cell": {"a": 5.307, "c": 16.857}, "sites": [["Rb", "4e", 0, 0, 0.3596], ["Mn", "2a", 0, 0, 0], ["Br", "4c", 0, 0.5, 0], ["Br", "4e", 0, 0, 0.1596]], "relaxed_in": "r²SCAN+U+rVV10 (U = 1.7 eV on Mn)", "starting_structure": "a calculated one from the Materials Project"}, "values": {"anisotropy_constant_MJ_per_m3": 0.0007, "anisotropy_energy_meV_per_magnetic_atom": 0.0011, "easy_axis": "[110]", "hard_axis": "c", "direction_is_clear_of_the_known_error": false, "orbital_moments_μB": {"spins along [110]": {"Mn": 0.014}, "spins along [1 −1 0]": {"Mn": 0.014}}}, "ground_state": {"method": "r²SCAN+U+rVV10", "program": "dft", "energy_above_hull_meV_per_atom": 10, "magnetic_order": "antiferromagnetic"}, "notes_on_the_results": {"notes": ["The easiest direction comes out as [110]. Spins along [1 −1 0] cost 0.0011 meV per magnetic atom more, and along c, the hardest, 0.0051. The barrier between the first two is K = 0.0007 MJ/m³, to within about 0.0002 from the k-points and their smearing. K is less than semilocal functionals usually miss by in an insulator, so which direction is easier isn't settled. The order has less symmetry than the crystal, and this is for the domain whose spins are reversed by the shortest step along [1 −1 1] and kept by that along [111].", "In meV per magnetic atom, the energy along [1 −1 0] less that along [110] is made of +0.0001 from spin–orbit coupling in second variation and +0.0010 from the dipolar fields between the atoms (without a sample's shape). Half the change in each element's spin–orbit energy is Rb +0.0000, Mn +0.0000, Br +0.0000. That splits what two elements cause together equally between them, and would add up to the first part if second order were exact.", "Orbital moments are means over a site's atoms, projected on orthogonalised (Löwdin) atomic orbitals, in second variation, and positive where parallel to the atom's spin.", "The dipolar part is summed over the spin density of the run without spin–orbit coupling. It leaves out each atom's field on itself, taking an atom to be all the points that lie nearest to it.", "In its projected form, r²SCAN sees the spin density only along the direction that is being tested, so a tilt of the spins away from that direction has no exchange field.", "The finest k-mesh has 216 points, with a smearing of 0.05 eV. The directions are compared by their free energies at that smearing. The PAW data and the cutoff, of 528 eV, are the defaults of the DFT code."]}, "run_times": {"this_property": ["r²SCAN single point (14 atoms, 3×3×3 k-mesh, spin-polarised): 12 s on 4 vCPUs (Intel Xeon).", "NumPy and SciPy, dipolar sum over the spin density: 11 s on 4 vCPUs (Intel Xeon).", "r²SCAN single point with force-theorem magnetic anisotropy, continued from the converged state (14 atoms, 3×3×3 k-mesh, 6×6×6 k-mesh for the non-self-consistent bands, spin-polarised): 2.0 min on 4 vCPUs (Intel Xeon).", "Together these used 9.4 vCPU-minutes."]}}